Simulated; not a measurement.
{"formula": "SnS2", "space_group": "P-3m1", "property": "point defect", "of": {"defect": "S vacancy"}, "method": {"name": "r²SCAN+rVV10 supercell at one k-point, searched from several starting structures in PBEsol, corrected for its size, and set against HSE06's band edges", "program": "VASP 6.6.1, with our DFT code for the band edges and the permittivity, and pydefect 0.10.1 for the correction", "known_error": "Seven anion vacancies' levels were 0.6 eV from measured ones on average; formation energies were 0.5 eV off for Schottky and Frenkel pairs, nearly all in halides, and a like calculation of neutral oxygen vacancies was 0.8 eV off."}, "notes": ["Charges from +2 to 0 were calculated, in a supercell of 54 atoms whose images lie 11.0 Å apart. There, at one mean-value k-point, away from Γ, VASP relaxed eight defect structures with PBEsol, and then, with r²SCAN+rVV10, the best at each charge that the defect held. A relaxation stops, often at its first step in the second functional, once it is predicted to gain under 4 meV more in the first or 8 meV in the second, and that gain is counted. One that runs out of steps may have up to 50 meV left. The size correction (after Kumagai and Oba) uses a static permittivity of 5.6 to 17.0 by axis.", "The remaining notes are on the crystal's structure and ground state.", "The gap in r²SCAN+rVV10 is typically 20 to 30% too narrow, by our tests."], "caution": "Some of these results are doubtful; see the notes after them.", "structure": {"cell": {"a": 3.661, "c": 5.965}, "sites": [["Sn", "1a", 0, 0, 0], ["S", "2d", "1/3", "2/3", 0.2455]], "relaxed_in": "r²SCAN+rVV10", "starting_structure": "a measured one from the Crystallography Open Database"}, "values": {"host_band_gap_eV": 2.32, "stable_charges": [2, 1, 0], "further_charges_may_be_stable": true, "transition_levels": [{"charges": "+2/+1", "above_valence_band_eV": 1.25, "below_conduction_band_eV": 1.07}, {"charges": "+1/0", "above_valence_band_eV": 1.35, "below_conduction_band_eV": 0.97}], "formation_energy_with_fermi_level_at_valence_band_top_eV": {"+2": -1.03, "+1": 0.22, "0": 1.58}, "formation_energy_with_fermi_level_in_mid_gap_eV": 1.29, "growth_for_these_energies": {"favours_the_defect": "most", "chemical_potentials_from_elements_at_0_K_eV": {"S": -0.52}, "in_equilibrium_with": ["solid Sn₂S₃ from the Materials Project"]}, "opposite_growth": {"chemical_potentials_from_elements_at_0_K_eV": {"S": 0.0}, "in_equilibrium_with": ["elemental S"], "adds_to_formation_energy_eV": 0.52}, "unpaired_electrons": {"+2": 0, "+1": 1, "0": 0}, "capture_of_a_carrier": {"charge_before": 1, "captures": "hole", "zero_phonon_line_eV": 1.25, "relaxation_energy_eV": 0.58, "mean_phonon_energy_meV": 23, "huang_rhys_factor": 25.8, "classical_barrier_to_nonradiative_capture_eV": 0.19, "emission_peak_if_radiative_eV": 0.67, "emission_width_at_300_K_eV": 0.42}}, "ground_state": {"method": "r²SCAN+rVV10", "program": "our DFT code", "energy_above_hull_meV_per_atom": 0, "magnetic_order": "none"}, "notes_on_the_results": {"notes": ["Aligned by the mean electrostatic potential, HSE06's valence-band top lies 0.39 eV below r²SCAN+rVV10's, and its conduction-band bottom 0.19 eV above r²SCAN+rVV10's, whose gap is 1.74 eV with the supercell's settings. These values leave out spin–orbit coupling, which hardly changes the ground state's gap. Unless it is said below, a deep level stays put while those edges move, so its depth changes by that edge's shift.", "At a charge of +2, its 3 nearest Sn (at first 2.57 Å away) move about 0.25 Å outwards. At a charge of +1, with one unpaired electron and 64% of the atoms' spin on one Sn and two S, its 3 nearest Sn (at first 2.57 Å away) move by up to 0.3 Å outwards and 0.1 Å inwards. At a charge of 0, its 3 nearest Sn (at first 2.57 Å away) move by up to 0.3 Å outwards and 0.5 Å inwards.", "At a charge of +1 the defect can capture a hole from the valence-band top, which frees 1.25 eV. The atoms then move, by 4.7 amu^½ Å in mass-weighted distance, and give 0.58 eV to phonons, so the emission peaks at 0.67 eV. Of that relaxation, 0.11 eV is the correction for the cell's size, mostly for the ions' polarisation beyond it. The motion and its forces are only those within the cell. By the forces that set off that motion, the phonons' mean energy is 23 meV, and so the Huang–Rhys factor is 26. That makes the band 0.27 eV wide at half its height in the cold, and 0.42 eV at 300 K. The two states' parabolas cross 0.19 eV up, which is the classical barrier to capture without light. Any error in HSE06's gap passes into these energies. Stiff modes rule the phonons' mean energy, so the Huang–Rhys factor is a lower bound. In our tests in GaN, this method's emission peaks were 0.15 to 0.9 eV too low.", "No run was made at a negative charge, since the search stops where PBEsol shows no level of the defect's own for more electrons, so such a state isn't ruled out.", "With the Fermi level at the valence-band top, Sn on S's site and a distant vacancy of Sn together cost 3.4 eV less, so there this vacancy may turn into such a pair.", "With the Fermi level less than 0.51 eV above the valence-band top its energy is below zero, so it would form until it had pushed the Fermi level back.", "The charge +1 is stable by only 0.05 eV, which is within this method's error, so it may not be stable at all."]}, "run_times": {"this_property": ["Our DFT code, r²SCAN single point, 2 runs (3 atoms): 3 s (196 k-points) and 4 s (700 k-points) on 4 vCPUs.", "Our DFT code, r²SCAN single point with band energies, 4 runs (3 atoms): from 3 s (196 k-points, bands at 32 k-points) to 7 s (288 k-points, bands at 4 k-points) on 4 vCPUs, summing to 18 s.", "Our DFT code, HSE06 single point with band energies (3 atoms, 196 k-points, bands at 3 k-points): 13 s on 16 vCPUs (AMD EPYC).", "Our DFT code, r²SCAN DFPT Γ-point phonons, permittivity and Born charges with their ground state (3 atoms, 243 k-points, further k-points of its own for the field's response): 20 s on 4 vCPUs (AMD EPYC).", "pydefect, finite-size charge corrections, 8 runs: 2 to 3 s each on 4 vCPUs, summing to 21 s.", "Its runs, timed or not, include those on the perfect crystal, and any on an element, but not those behind its hull of competing phases."]}}